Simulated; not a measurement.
{"formula": "YBi3", "space_group": "Pmm2", "property": "plasma frequency and Fermi velocity", "method": {"name": "r²SCAN+rVV10", "program": "The DFT code and BoltzTraP2 26.3.1", "known_error": "In our tests on 28 metals, its plasma frequencies missed the measured ones by 13% in the median and were mostly too high, most of all in the magnets Fe and FeSn, at 1.7 and 2.6 times the measured."}, "notes": ["BoltzTraP2 interpolated the bands from 1760 irreducible k-points. The sums over the Fermi surface are at 300 K, without spin–orbit coupling. The plasma frequency is Drude's, unscreened. All electrons are taken to have one mean free path λ, which isn't calculated. Correlations that make electrons heavier are left out."], "structure": {"cell": {"a": 4.518, "b": 6.297, "c": 4.611}, "sites": [["Y", "1a", 0, 0, 0], ["Bi", "1b", 0, 0.5, 0.1383], ["Bi", "1c", 0.5, 0, 0.5101], ["Bi", "1d", 0.5, 0.5, 0.6976]], "relaxed_in": "r²SCAN+rVV10", "starting_structure": "a calculated one from the Alexandria database"}, "values": {"plasma_frequency_eV": 2.04, "rms_fermi_velocity_1e5_m_per_s": 8.16, "resistivity_times_mean_free_path_1e-16_ohm_m2": 108, "lowest_plasma_frequency_eV": 1.34, "highest_plasma_frequency_eV": 2.83, "resistivity_times_mean_free_path_along_best_axis_1e-16_ohm_m2": 70.8, "resistivity_times_mean_free_path_along_worst_axis_1e-16_ohm_m2": 165}, "ground_state": {"method": "r²SCAN+rVV10", "program": "dft", "energy_above_hull_meV_per_atom": 83, "magnetic_order": "none"}, "notes_on_the_results": {"notes": ["The plasma frequency is 2.83 eV along b, 1.65 along a and 1.34 along c, with a root mean square of 2.04. On their own k-mesh, these sums have 0.079 states per eV and atom at the Fermi level.", "The resistivity times λ is 70.8 × 10⁻¹⁶ Ω m² along b, 131 along a and 165 along c, with a harmonic mean of 108.", "The remaining notes are on the crystal's structure and ground state.", "Spin–orbit coupling takes the ground state's density of states at the Fermi level from 0.08 to 0.14 per eV per atom."]}, "run_times": {"this_property": ["r²SCAN+rVV10 single point with band energies (4 atoms, 350 k-points, bands at 108 k-points): 16 s on 4 vCPUs (AMD EPYC).", "r²SCAN+rVV10 single point with band energies, 6 runs (4 atoms, 350 k-points): from 9 s (bands at 270 k-points) to 24 s (bands at 1,760 k-points) on 16 vCPUs (AMD EPYC), summing to 75 s.", "BoltzTraP2, band interpolation and Boltzmann transport, 4 runs (4 atoms, 5 bands): from 7 s (664 irreducible k-points) to 22 s (1,760 irreducible k-points) on 4 vCPUs (AMD EPYC), summing to 48 s.", "Together these used 24 vCPU-minutes."]}}